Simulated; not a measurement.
{"formula": "Sr3ZnAl3", "space_group": "C2/m", "property": "orbital make-up of the electronic states", "method": {"name": "r²SCAN, with Löwdin's projections of the states", "program": "our DFT code", "known_error": "In our tests on 61 crystals, our DFT code and VASP agreed within 0.05 eV on a centre and 1 point on a share nine times in ten, but another choice of orbitals often changes a share by 10 to 60% of itself, and typically moves a centre by 0.1 eV, or by 0.3 for an early metal's d and 0.7 for a metal's p."}, "notes": ["Our DFT code projects the states on free atoms' orbitals, made orthogonal by Löwdin's method, and our own script averages over energy, so counts and shares are approximate.", "A shell's centre is the mean energy of the middle 80% of its filled states, over all its element's atoms, and its marks are the means around their 10% and 90% points. Its count includes its share of the bonds, so a formally empty shell has one too.", "In our tests against measurement (in arXiv:1505.05245 and arXiv:2007.11150), r²SCAN put the d states of Zn and Cd 1.6 to 3.2 eV too high.", "Energies are from the Fermi level, and states are counted down to −17 eV. A shell may have gaps between its marks, so its centre is a mean and needn't be a level. Weight in a distant band can pull a mark far out, and the centre too.", "Densities of states are of both spins, and are converged to about 5%, except beside narrow peaks and in dips. Those at the Fermi level are averaged over about 0.1 eV, so beside a steep edge they take in its tail.", "The rest of the states lies in shells that aren't named, such as most elements' outer s, or in no orbital, as between the atoms. Most metals' empty p shells aren't projected on, so their neighbours' counts and shares take in part of that weight.", "The empty d shell of Sr is projected on for the shares, and not for the counts.", "The d shell of Sr is wide enough to take in part of the neighbours' states, so its weight at the Fermi level can be too high."], "values": {"filled_shells": {"Zn 3d": {"electrons_per_atom": 10.0, "centre_eV": -7.3, "lower_mark_eV": -7.4, "upper_mark_eV": -7.2}, "Al 3p": {"electrons_per_atom": 3.0, "centre_eV": -1.59, "lower_mark_eV": -4.8, "upper_mark_eV": -0.3}}, "states_at_the_fermi_level_per_eV_per_atom": 0.5, "mean_states_per_eV_per_atom_in_ranges_from_the_fermi_level": {"−1.5 to 0 eV": 0.65, "−0.3 to 0 eV": 0.61, "0 to 0.3 eV": 0.44, "0 to 1.5 eV": 0.6}, "shares_at_the_fermi_level_percent": {"Al 3p": 47, "Sr 4d": 40, "the rest": 12}, "states_at_the_fermi_level_per_eV_per_atom_of_its_element": {"Sr 4d": 0.46, "Zn 3d": 0.008, "Al 3p": 0.55}}, "structure": {"cell": {"a": 12.407, "b": 4.281, "c": 16.179, "beta": 107.44}, "sites": [["Sr", "4i", 0.0039, 0, 0.3868], ["Sr", "4i", 0.1202, 0, 0.9229], ["Sr", "4i", 0.2398, 0, 0.2339], ["Zn", "4i", 0.2966, 0, 0.6235], ["Al", "4i", 0.2988, 0, 0.4642], ["Al", "4i", 0.41, 0, 0.9231], ["Al", "4i", 0.4701, 0, 0.7706]], "relaxed_in": "r²SCAN", "starting_structure": "a calculated one from the Alexandria database"}, "ground_state": {"method": "r²SCAN", "program": "our DFT code", "energy_above_hull_meV_per_atom": 43, "magnetic_order": "none"}, "notes_on_the_results": {"notes": ["Within 1.5 eV of the Fermi level the density of states, per eV and atom and averaged over about 0.1 eV, is highest (0.79) at +1.15 eV. Within 1.5 eV of the Fermi level it is lowest (0.42) at +0.40 eV."]}, "run_times": {"this_property": ["Our DFT code, r²SCAN single point with density of states, 2 runs (14 atoms, 9×9×9 k-mesh, 17×17×17 k-mesh for the density of states): 3.8 to 3.9 min each on 16 vCPUs (AMD EPYC).", "Of these, the runs added for the analysis of the shells (methods run: r²SCAN) used 61 vCPU-minutes.", "Of these, the runs added for the analysis of the Fermi level (methods run: r²SCAN) used 63 vCPU-minutes.", "A calculation may also rest on runs that weren't added for it."]}}